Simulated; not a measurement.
{"formula": "YCu2ScO2Se2", "space_group": "P4mm", "property": "Seebeck coefficient against doping and temperature", "of": {"carriers": "holes"}, "method": {"name": "Boltzmann equation at a constant relaxation time, on HSE06's bands with spin–orbit coupling, as our own script fitted them to its levels and r²SCAN's", "program": "The DFT code and BoltzTraP2 26.3.1", "known_error": "In our only tests with gaps over 1 eV in r²SCAN, on three oxides and TiCoSb, whose gaps reach 2.2 eV, it fell short of all 14 measured coefficients, typically by a third. Our checks add no k-points between the lines that a note describes, so a value can occasionally be off by several times what they show, above all where many bands cross near an edge, as in a supercell."}, "notes": ["Each mass is that of one parabolic band with as many holes and the same conductivity or Seebeck coefficient.", "The values without an axis are for grains of all orientations side by side.", "While one sign of carrier conducts, the coefficient depends on how the relaxation time changes with energy, and not on its length. The second set of values has scattering in proportion to the density of states, which in doped crystals missed measurements by more, nearly always falling short, and sometimes had the wrong sign.", "Doping only moves the Fermi level in the static crystal's bands, which is crude at 10²¹ per cm³. Phonon drag and polarons are left out, and whether the crystal can be so doped or so heated isn't calculated.", "The remaining notes are on the crystal's structure and ground state.", "r²SCAN puts Cu's and Ag's filled d levels too high, so such a compound's gap is typically 0.6 to 1.1 eV too narrow, and can close."], "caution": "Some of these results are doubtful; see the notes after them.", "structure": {"cell": {"a": 3.777, "c": 8.738}, "sites": [["Y", "1a", 0, 0, 0], ["Cu", "2c", 0.5, 0, 0.3764], ["Sc", "1b", 0.5, 0.5, 0.7583], ["O", "2c", 0.5, 0, 0.8634], ["Se", "1a", 0, 0, 0.5595], ["Se", "1b", 0.5, 0.5, 0.1841]], "relaxed_in": "r²SCAN", "starting_structure": "a calculated one from the Open Quantum Materials Database"}, "values": {"net_doping_per_cm3": [1e+18, 1e+19, 1e+20, 1e+21], "seebeck_coefficient_microvolt_per_K": {"300 K": [551, 361, 208, 91], "600 K": [706, 509, 317, 147], "900 K": [761, 563, 366, 177]}, "seebeck_coefficient_with_scattering_by_density_of_states_microvolt_per_K": {"300 K": [408, 217, 76, 36], "600 K": [569, 373, 195, 101], "900 K": [670, 473, 284, 146]}, "seebeck_coefficient_by_axis_microvolt_per_K": {"a": {"300 K": [553, 363, 211, 95], "600 K": [711, 514, 322, 152], "900 K": [765, 567, 370, 180]}, "c": {"300 K": [532, 341, 181, 26], "600 K": [640, 442, 248, 57], "900 K": [684, 486, 288, 94]}}, "conductivity_over_relaxation_time_1e18_per_ohm_m_s": {"300 K": [0.039, 0.39, 3.6, 31], "600 K": [0.033, 0.33, 3.2, 29], "900 K": [0.029, 0.29, 2.9, 27]}, "conductivity_over_relaxation_time_by_axis_1e18_per_ohm_m_s": {"a": {"300 K": [0.053, 0.52, 4.9, 44], "600 K": [0.046, 0.45, 4.5, 42], "900 K": [0.042, 0.42, 4.1, 39]}, "c": {"300 K": [0.012, 0.12, 1.0, 5.6], "600 K": [0.007, 0.07, 0.65, 3.8], "900 K": [0.0044, 0.044, 0.42, 2.8]}}, "undoped_seebeck_coefficient_microvolt_per_K": {"900 K": 146}, "undoped_seebeck_coefficient_with_scattering_by_density_of_states_microvolt_per_K": {"900 K": -332}, "undoped_seebeck_coefficient_by_axis_microvolt_per_K": {"a": {"900 K": 590}, "c": {"900 K": -1061}}, "undoped_conductivity_over_relaxation_time_1e18_per_ohm_m_s": {"900 K": 2.2e-05}, "undoped_conductivity_over_relaxation_time_by_axis_1e18_per_ohm_m_s": {"a": {"900 K": 2.4e-05}, "c": {"900 K": 1.8e-05}}, "undoped_carriers_of_each_sign_per_cm3": {"900 K": 410000000000000.0}, "fermi_level_below_the_valence_band_top_eV": {"300 K": [-0.08, -0.02, 0.05, 0.17], "600 K": [-0.26, -0.14, -0.01, 0.14], "900 K": [-0.46, -0.28, -0.1, 0.11]}, "conductivity_mass_in_electron_masses": {"300 K": [0.72, 0.73, 0.78, 0.9], "600 K": [0.86, 0.86, 0.88, 0.97], "900 K": [0.97, 0.97, 0.97, 1.0]}, "seebeck_mass_in_electron_masses": {"300 K": [1.6, 1.7, 2.2, 3.2], "600 K": [2.6, 2.6, 2.7, 3.0], "900 K": [2.6, 2.6, 2.7, 2.6]}, "highest_power_factor_over_relaxation_time_1e10_W_per_m_K2_s": {"300 K": 26, "600 K": 63, "900 K": 85}, "doping_at_that_power_factor_per_cm3": {"300 K": 1e+21, "600 K": 1e+21, "900 K": 1e+21}, "seebeck_coefficient_at_that_power_factor_microvolt_per_K": {"300 K": 91, "600 K": 150, "900 K": 177}, "with_a_coefficient_of_at_least_100_microvolt_per_K": {"highest_power_factor_over_relaxation_time_1e10_W_per_m_K2_s": {"300 K": 26}, "doping_at_that_power_factor_per_cm3": {"300 K": 8e+20}, "seebeck_coefficient_at_that_power_factor_microvolt_per_K": {"300 K": 100}}, "gap_of_these_bands_eV": 2.1}, "ground_state": {"method": "r²SCAN", "program": "dft", "energy_above_hull_meV_per_atom": 52, "magnetic_order": "none"}, "notes_on_the_results": {"notes": ["The bands are r²SCAN's, corrected by a fit to HSE06's own levels at 41 k-points. Near the edges the fit misses a point that is left out of it by about 6 meV, on average.", "The bands have a gap of 2.10 eV, against a gap of 1.33 eV in r²SCAN with spin–orbit coupling.", "Within 0.3 eV of their top, the valence bands have maxima at Γ (one valley) and at Γ (one valley, 0.14 eV lower).", "The sums count the calculated bands' states within 1.2 eV of the band edges, with BoltzTraP2's limit on the Fermi function's argument (fd._FD_XMAX) set to 60. For the second set, our script finds the mean squared velocity at each energy in bins of 0.005 meV, on up to eight randomly shifted k-meshes.", "BoltzTraP2 interpolated the bands from 758 k-points that symmetry leaves distinct, and misses further points near the edges by about 1 meV. The crystal's lattice planes lie up to 8.7 Å apart, so each k-point near a band edge was put on a line of 12 across the zone, at right angles to those planes. As a check, the sums were repeated with lines of half as many, and with a Fourier series that is smoother from one line to the next, each time with other random shifts. That changes the given tables of Seebeck coefficients and conductivities by 1% or less, with a coefficient's size taken as at least 86 μV/K and at most 500.", "The undoped values hang on the gap, and the coefficient above all on the assumption that electrons and holes have the same relaxation time. At 900 K the two sets disagree even in its sign, so the bands alone don't settle it. At 900 K they hold only for a perfect crystal, since a real one's defects can outnumber so few carriers. At 300 and 600 K so few carriers cross the gap that they aren't given.", "The highest power factor is sought among the dopings of 10¹⁷ to 10²¹ per cm³ that give the coefficient the carriers' own sign, and leave the Fermi level within 0.5 eV of the gap. At 300 and 900 K it is still rising at one of those limits. At 300 K its coefficient is under 100 μV/K in size, so the carriers' own conduction of heat would leave a poor thermoelectric."]}, "run_times": {"this_property": ["r²SCAN+SOC single point with band energies, 4 runs (8 atoms, 72 k-points): from 13 s (bands at 40 k-points) to 26 s (bands at 129 k-points) on 16 vCPUs (AMD EPYC), summing to 75 s.", "r²SCAN+SOC single point with band energies, 2 runs (8 atoms, 72 k-points): 23 s (bands at 10 k-points) and 26 s (bands at 19 k-points) on 4 vCPUs (Intel Xeon).", "Gaussian-process model of a hybrid's correction to the bands, 3 runs: 1 to 2 s each on 4 vCPUs, summing to 4 s.", "HSE06+SOC single point with band energies, 2 runs (8 atoms, 36 k-points, light settings): 57 s (bands at 13 k-points) and 62 s (bands at 18 k-points) on 16 vCPUs (AMD EPYC).", "r²SCAN+SOC single point with band energies, 3 runs (8 atoms, 72 k-points): from 65 s (bands at 130 k-points) to 70 s (bands at 131 k-points) on 16 vCPUs (Intel Xeon), summing to 3.4 min.", "BoltzTraP2, band interpolation and Boltzmann transport, 3 runs (8 atoms, 16 bands): from 14 s (758 irreducible k-points) to 16 s (604 irreducible k-points) on 4 vCPUs (AMD EPYC), summing to 46 s.", "BoltzTraP2, band interpolation and search for valleys (8 atoms, 16 bands, 372 irreducible k-points): 3 s on 4 vCPUs (AMD EPYC).", "Together these used 1.9 vCPU-hours."]}}